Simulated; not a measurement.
{"formula": "Na2PtPaO6", "space_group": "R-3", "property": "magnetic ground state among collinear orders", "method": {"name": "r²SCAN", "program": "dft", "known_error": "On compounds of Ce, Yb and the actinides in our tests, it told rightly whether a magnet has a net moment or is an antiferromagnet in 29 of 41, and gave moments to 30 of 43 that have no magnetic order. Its competing phases and elements may have used any of our builds. Put on one zero, their energies agreed within 0.13 meV per atom in nine of ten, but about one magnetic run in fifty ended in another state."}, "notes": ["The values leave out spin–orbit coupling.", "Few compounds of Pa have been made, so a missing competing phase is likelier than usual."], "caution": "Some of these results are doubtful; see the notes after them.", "values": {"magnetic_order": "none", "kind_of_order_is_decided_in_this_method": false, "net_moment_μB_per_formula_unit": 0.0, "list_of_orders": [{"order": "parallel spins (0.2 μB on Pt)", "energy_meV_per_magnetic_atom": 0}, {"order": "no moments", "energy_meV_per_magnetic_atom": 4.0}]}, "structure": {"cell": {"a": 5.67, "c": 14.001}, "sites": [["Na", "6c", 0, 0, 0.2482], ["Pt", "3a", 0, 0, 0], ["Pa", "3b", 0, 0, 0.5], ["O", "18f", 0.0169, 0.4314, 0.7467]], "relaxed_in": "r²SCAN", "starting_structure": "a calculated one from the Alexandria database"}, "ground_state": {"method": "r²SCAN", "program": "dft", "energy_above_hull_meV_per_atom": 87}, "notes_on_the_results": {"notes": ["By their coarse meshes of k-points, the list's energies can be several meV off.", "The magnetic order is undecided, since the lowest states are too close to rank with confidence. One of them has a net moment of 0.8 μB per formula unit, and the values are for another.", "This is the lowest state found from six collinear starts. The list's distances and energies, per Pt, are from rougher runs with fewer k-points, on the structure relaxed from parallel spins. With the full k-points, and relaxed only where that promised a gain, this state lies 0.6 meV per Pt below parallel spins. Relaxing this order promised next to no gain, so its structure is the one to which the parallel start relaxed.", "Spin–orbit coupling takes the ground state's density of states at the Fermi level from 0.51 to 0.40 per eV per atom."]}}